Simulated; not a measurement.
{"title": "The binding of N–S pairs in Cu", "host": {"structure": "face-centred cubic", "space_group": "Fm-3m (225)", "sites_in_the_supercell": 108, "its_shortest_side_Å": 10.7}, "method": "Plane-wave PAW DFT in VASP 6.6.1, at 0 K and with no zero-point energy, in one periodic supercell of the ideal crystal. The learned potential PET-MAD proposed starts, and r²SCAN relaxed them. PBEsol and RPBE are single points on those structures, scaled to each one's own volume, and might themselves prefer others. All three share r²SCAN's corrections for a denser k-mesh and for elastic images. Relaxations were at a fixed lattice, at 420 eV on a 2×2×2 shifted mesh. The pairs' began shaken, and any symmetry that they nearly ended with was then made exact. The guests' values are from final single points at 500 eV, on a 4×4×4 shifted mesh, with Gaussian smearing of 0.2 eV extrapolated to none. The denser mesh is 6×6×6 shifted, with r²SCAN's density held, so VASP warns of its stress and forces, which aren't used. The potential relaxed 33 placings of the pair, and r²SCAN 3 of those: the nearest few, and the potential's lowest. So a lower form, or a bound one further apart, can have been missed. Sites are compared without the correction for images, with a replaced atom going to the bulk. No run with a guest had spin.", "definitions": "A binding energy is the total energy of the two lone guests' cells, less that of the pair's cell and the perfect one, so it's positive where they attract. It's corrected for each cell's elastic energy with its periodic images, by point dipoles in an anisotropic continuum, from r²SCAN's stresses and stiffness in all three methods. Each guest is on the site that r²SCAN found lowest for it alone, of those listed as tried, and may shift in a pair. Only the lowest place of each sort is given, and another, such as a second kind of void, can lie within 0.03 eV. The host lacks only the atoms that the guests replace. No further vacancy, antisite or third guest takes part, and nothing precipitates, though any of those may lie far lower. Spins are collinear, with no spin–orbit coupling. A relaxation volume is that by which the free crystal would swell, and a moment is that in the atom's own sphere. A guest's neighbours are the host's atoms up to 0.35 Å beyond its nearest. A lone guest's offset of under 0.1 Å from its site may only be left from a shaken start.", "lab_check": "Pairs of a substitutional and an interstitial guest missed our mark against measurements. For O with Ti, V and Ta in Nb, r²SCAN binds too weakly by 0.19, 0.14 and 0.24 eV (27, 25 and 80%), so its mean error is 37% of their mean binding, where the mark was 30%. The signs and the order are right. Those measurements (Lauf and Altstetter, Acta Metall. 27, 1979) rest on a model of trapping in alloys of a few per cent. No other host, and no interstitial but O, was checked.", "known_errors": "The cell's size is probably the largest error. Going from 108 to 256 atoms moved r²SCAN's binding energy of the closest pair by 0.004 eV (2%) for Al–Al in Cu and 0.005 (10%) for Cu–Cu in Al, but by 0.08 (48%) for Ti–O in Al, whose greatest fell by 0.06 (60%). So one of under about 0.1 eV may be the cell's, even where the methods agree. Relaxing at the coarser settings can leave 0.02 eV, which is 20% of a weak binding of 0.1 eV. In five cases, denser meshes moved r²SCAN's by up to 0.024 eV (at most 14% of a case's largest), and the other two methods', with the shared correction, by up to 0.04 (at most 42%). In two, a higher cutoff with harder datasets moved them by up to 0.008 eV (5%). Those tests moved a lone guest's relaxation volume by up to 1.3 Å³ (20%). A harder search with the same potential, from another seed, found no lower pair in 6 of 6 cases. All these tests were in Al or Cu, but for one of the self-consistent mesh in Mo. Halving the smearing moves a binding energy by 0.005 eV on average (5% of a weak one), and by up to 0.025. No second code has repeated these values.", "host's_volume_per_atom_Å³": {"r²SCAN": 11.39, "PBEsol": 11.31, "RPBE": 12.41}, "lone_guests_in_r²SCAN": {"N": {"site": "between the sites", "other_sites_tried_eV_above_it": {"off-centre in a vacancy of Cu": 0.79}, "neighbours_Å": "6 Cu at 1.92", "Bader_charge": -1.2, "relaxation_volume_Å³": 10.0, "principal_elastic_dipoles_eV": [10.2, 10.2, 10.2]}, "S": {"site": "in place of Cu", "other_sites_tried_eV_above_it": {"between the sites": 2.01}, "neighbours_Å": "2 Cu at 2.53, 1 Cu at 2.54, 2 Cu at 2.55, 2 Cu at 2.56, 2 Cu at 2.58, 1 Cu at 2.59, 2 Cu at 2.60", "off_its_site_Å": 0.05, "Bader_charge": -0.75, "relaxation_volume_Å³": 4.1, "principal_elastic_dipoles_eV": [4.2, 4.2, 4.2]}}, "pairs": [{"distance_Å": 2.74, "binding_energy_eV": {"r²SCAN": -0.227, "PBEsol": -0.281, "RPBE": -0.138}, "of_which_the_corrections_eV": {"for_images": 0.036, "to_the_densest_mesh": -0.014}, "r²SCAN": {"shared_neighbours": 0, "change_in_relaxation_volume_Å³": 2.7, "host's_largest_move_Å": 0.32, "N": {"neighbours_Å": "1 Cu at 1.84, 4 Cu at 1.90", "Bader_charge": -1.12}, "S": {"neighbours_Å": "4 Cu at 2.24", "off_its_site_Å": 0.7, "Bader_charge": -0.7}}}, {"distance_Å": 3.36, "binding_energy_eV": {"r²SCAN": 0.181, "PBEsol": 0.136, "RPBE": 0.162}, "of_which_the_corrections_eV": {"for_images": 0.023, "to_the_densest_mesh": -0.036}, "r²SCAN": {"shared_neighbours": 0, "change_in_relaxation_volume_Å³": 0.8, "host's_largest_move_Å": 0.17, "N": {"neighbours_Å": "3 Cu at 1.90, 3 Cu at 1.93", "Bader_charge": -1.22}, "S": {"neighbours_Å": "3 Cu at 2.35, 6 Cu at 2.59", "off_its_site_Å": 0.32, "Bader_charge": -0.74}}}, {"distance_Å": 3.97, "binding_energy_eV": {"r²SCAN": -0.03, "PBEsol": -0.026, "RPBE": -0.023}, "of_which_the_corrections_eV": {"for_images": 0.014, "to_the_densest_mesh": -0.041}, "r²SCAN": {"shared_neighbours": 1, "host's_largest_move_Å": 0.15, "N": {"neighbours_Å": "3 Cu at 1.91, 2 Cu at 1.92, 1 Cu at 1.93", "Bader_charge": -1.2}, "S": {"neighbours_Å": "1 Cu at 2.47, 1 Cu at 2.49, 2 Cu at 2.52, 2 Cu at 2.54, 1 Cu at 2.55, 2 Cu at 2.60, 2 Cu at 2.65, 1 Cu at 2.66", "off_its_site_Å": 0.09, "Bader_charge": -0.75}}}], "greatest_binding_energy_of_these_eV": {"r²SCAN": 0.181, "PBEsol": 0.136, "RPBE": 0.162}, "the_methods'_agreement": {"the_closest_form": "repels in r²SCAN, PBEsol and RPBE", "each_method's_lowest_form": "attracts in r²SCAN, PBEsol and RPBE", "methods_that_prefer_another_form_than_r²SCAN's_by_over_0.02_eV": "none"}, "pairing_constant": {"about": "The number of pairs over the product of the lone guests' numbers, all three counted per host atom, in a dilute solution at equilibrium. It's summed over the listed forms that bind, each by its number of orientations, and has no vibrational or magnetic entropy, so it's good only to an order of magnitude at best. It's less sure where a lone guest rattles on its site, as F does in Cu, whose 24 orientations could as well count as one. The guests may not move fast enough to reach it.", "log10_at_100_°C": {"r²SCAN": 3.3, "PBEsol": 2.7, "RPBE": 3.1}, "log10_at_400_°C": {"r²SCAN": 2.3, "PBEsol": 1.9, "RPBE": 2.1}}, "atoms_near_r²SCAN's_lowest_pair_Å": "N 0.00 0.00 0.00; S 1.94 1.94 -1.94; Cu -0.09 -0.09 -1.90; Cu 1.90 -0.09 0.09; Cu -0.09 1.90 0.09; Cu -1.93 -0.03 0.03; Cu -0.03 -1.93 0.03; Cu -0.03 -0.03 1.93; Cu 3.59 3.59 -1.76; Cu 3.59 1.76 -3.59; Cu 1.76 3.59 -3.59; Cu 3.58 -0.06 -1.76; Cu 3.58 1.76 0.06; Cu -0.06 3.58 -1.76; Cu 1.76 3.58 0.06; Cu 1.76 -0.06 -3.58; Cu -0.06 1.76 -3.58; Cu -1.86 1.78 -1.78; Cu 1.78 -1.86 -1.78; Cu 1.78 1.78 1.86; Cu -1.86 -1.86 -1.79; Cu -1.86 1.79 1.86; Cu 1.79 -1.86 1.86; Cu -1.84 -1.84 1.84", "doubts": ["Some of these results are doubtful; see the notes after them."], "notes_on_the_results": {"doubts": ["At 3.97 Å, the correction to the densest mesh is over half the size of r²SCAN's binding energy, and a denser one could change it again. The methods share that correction, so their agreement doesn't test it."]}, "run_times": ["a reference's energy against its size, by r²SCAN in VASP (1 atoms): 138 s on 32 vCPUs (AMD EPYC).", "a reference's energy against its size, by PBEsol in VASP (1 atoms): 50 s on 32 vCPUs (AMD EPYC).", "a reference's energy against its size, by RPBE in VASP (1 atoms): 55 s on 32 vCPUs (AMD EPYC).", "a relaxation by r²SCAN at the quick settings, in VASP, 13 runs (108 to 109 atoms): 539 to 5,531 s each on 32 vCPUs (AMD EPYC, Intel Xeon).", "the strained host, for its stiffness, by r²SCAN in VASP, 6 runs (1 atoms): 391 to 592 s each on 32 vCPUs (AMD EPYC).", "tests of the perfect cell for a distortion and a moment, by r²SCAN in VASP (108 atoms): 4,659 s on 32 vCPUs (AMD EPYC).", "a single point by r²SCAN at the final settings, and on a denser mesh with its density held, in VASP, 10 runs (108 to 109 atoms): 1,331 to 8,922 s each on 32 vCPUs (AMD EPYC).", "a search with the learned potential PET-MAD, 8 runs: 26 to 166 s each on 8 vCPUs (AMD EPYC, Intel Xeon).", "a single point by PBEsol at the final settings, in VASP, 6 runs (108 to 109 atoms): 366 to 1,969 s each on 32 vCPUs (AMD EPYC, Intel Xeon).", "a single point by RPBE at the final settings, in VASP, 6 runs (108 to 109 atoms): 449 to 3,473 s each on 32 vCPUs (AMD EPYC, Intel Xeon)."]}